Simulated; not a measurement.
{"material": "amorphous SiO₂/largely crystalline HfO₂ with an oxide layer of Sc, at 10.9×10¹⁴ cations/cm²", "family": "thinner and thicker dipole layers between amorphous silica and largely crystalline hafnia", "design": {"dopant": "Sc", "codopant": null, "share": 50, "cations": 12}, "added_cations_1e14_per_cm2": {"Sc": 10.88}, "method": "Learned potentials made this structure. NEP89 quenched the two films, and PET-MAD relaxed them, and then, with every mass set to 25 u, melted the middle of the stack at 5000 K, held it at 3200 K for 4.5 ps, cooled it to 1400 K in 9 ps and then to 100 K, and relaxed it. r²SCAN at 500 eV (PAW, Γ point, dipole correction) then relaxed it for up to 12 steps, towards 0.12 eV/Å. Atoms tagged 0 stayed where the potentials put them, and those tagged 2 moved as one body. The undoped stacks' and crystalline oxides' values were calculated beforehand in the DFT code, with the same PAW files. A threshold shift is the vacuum step of a blank, which is the same stack with a layer of HfO₂, less this stack's. The blank's layer has as many cations as this one. What HSE06 adds to the blank is taken from a blank with eight. No cell was tested for whether bonds still join the silica to the hafnia.", "check_against_measurements": "At this dose the method failed its check. With La, Al and Y, mean shifts from the blank were 0.37 V off, where predicting no shift gives 0.29, though the three came out in the measured order. From the stack with no layer, which wasn't the check's zero, they were 0.20 V off. The measured values were interpolated or scaled from other doses, and the other elements and quantities are unchecked at this one. Measured with Sc alone, in other stacks: −0.05 V for a whole film of its oxide, with fixed charge taken out (Adachi et al., ECS Transactions 11(4), 157, 2007).", "limits": "There is no silicon channel, gate metal or fixed charge, and the layer was put at the interface by hand. The potentials have no explicit long-range electrostatics. PET-MAD's energies favour large dipoles more than r²SCAN's do, so it probably exaggerates differences between layers. The slab's free faces can set its gap. The melt's height is fixed by an assumed volume for each oxide, which the added thickness mostly repeats.", "note": "This is one small glass. Its step scatters from glass to glass by 0.6 to 1.2 V, depending on the layer, so only the mean of many is a prediction. A state's shares are as the DFT code divides it among the atoms, and another division would give other shares.", "zero_of_the_shifts": "The blank only adds HfO₂ to HfO₂, which should shift nothing, yet its vacuum step lies 0.41 ± 0.05 V from that of the stack with no layer, for an unknown cause. So the zero of these shifts is unsure by about that much, and those from the blank were mostly more negative than the measured ones. This layer's mean shift is negative from the blank and positive from the stack with no layer, so the calculation doesn't show which way it moves a threshold.", "threshold_shift_of_all_cells_V": {"mean": -0.152, "standard_error": 0.078, "cells": 127, "mean_from_the_stack_with_no_layer": 0.263}, "r2SCAN": {"vacuum_step_hafnia_less_silica_eV": -1.52, "slab_gap_eV": 4.035, "highest_filled_state_shares": {"O": 0.94, "Si": 0.03, "Hf": 0.0, "Sc": 0.03}, "lowest_empty_state_shares": {"O": 0.33, "Si": 0.0, "Hf": 0.38, "Sc": 0.28}, "threshold_shift_V": -0.396, "largest_force_left_eV_per_angstrom": 0.063, "dopants": {"Sc": {"effective_coordination_number": 5.36, "oxygen_bond_angstrom": 2.119, "share_of_its_oxygens_on_Si": 0.44, "share_of_its_oxygens_on_Hf": 0.59}}, "Si_O_Si_bridges": 38, "oxygens_on_one_Si": 20, "O_O_bonds": 0}, "structure_from_the_learned_potentials": {"cell_angstrom": [10.5, 10.5, 30.0], "elements": "O Si Si Si O O O Si O O O Si Si O Si O Si Si Si O Si O O Si O O O Si Si O O O O O Si O O Si O O Si O O O O Si O O Si O O O O Si O Si O O O Si Si O O Si O O O O O O O O O O O O O O O Hf O O O Hf O O O Hf O O Hf O Hf O O O O Hf O O O Hf O O Hf O O Hf Hf Hf O O O Hf O Hf O O O O O Hf Hf Hf Hf O O O Hf Hf O O Hf O O O Hf Hf Hf O Hf O O O O Sc Sc O O O Sc Sc Sc Sc Sc O O Sc O Sc O O Sc Sc O O O Sc O O O O O O", "tags": "001111000001101110010001101001100011101001111100110101001111100011011110122121111112121212212111211222211221211221212212121221111222122211212221111111111111111111111111111111", "positions_angstrom": [[3.377, 3.662, 6.058], [4.443, 4.417, 7.042], [7.328, 6.835, 9.072], [7.478, 6.944, 17.236], [0.608, 8.902, 15.482], [1.838, 7.366, 12.372], [4.053, 10.207, 8.507], [3.452, 9.07, 7.504], [10.32, 10.194, 5.872], [0.429, 7.787, 7.155], [9.6, 4.135, 7.37], [6.612, 1.571, 14.587], [5.495, 0.259, 9.019], [0.727, 4.237, 5.414], [9.204, 1.566, 15.877], [5.782, 8.169, 12.292], [0.536, 7.928, 11.602], [1.226, 7.245, 8.504], [0.24, 4.218, 8.488], [8.656, 3.046, 16.358], [5.361, 7.169, 6.986], [0.87, 9.965, 8.327], [9.397, 2.346, 5.381], [7.662, 9.758, 9.236], [0.872, 1.02, 10.245], [4.699, 8.564, 6.6], [0.662, 3.193, 12.184], [9.644, 3.925, 5.783], [10.428, 0.563, 9.002], [2.937, 9.697, 10.971], [9.025, 0.034, 9.608], [4.219, 6.012, 6.919], [7.773, 5.666, 8.014], [6.551, 6.678, 5.994], [2.204, 2.723, 12.174], [6.806, 3.037, 13.842], [10.182, 3.747, 9.872], [0.819, 9.331, 6.827], [8.539, 2.479, 11.442], [2.749, 7.837, 8.342], [1.814, 3.294, 6.261], [8.199, 8.21, 9.09], [2.853, 3.584, 13.366], [6.343, 9.976, 10.222], [2.02, 1.115, 12.57], [5.965, 6.68, 11.767], [6.019, 4.172, 6.65], [0.948, 5.666, 8.6], [1.65, 0.043, 11.328], [5.157, 1.777, 9.413], [9.992, 1.498, 7.748], [3.561, 7.129, 18.841], [1.41, 1.772, 5.851], [4.406, 3.115, 9.939], [2.364, 9.515, 6.376], [7.235, 5.285, 6.504], [4.385, 6.287, 11.461], [2.984, 2.852, 10.749], [0.64, 7.733, 9.984], [9.798, 3.44, 11.394], [9.604, 5.9, 13.288], [4.112, 3.984, 8.567], [5.928, 7.349, 8.514], [10.37, 1.303, 6.167], [7.071, 6.294, 10.578], [6.343, 5.519, 12.883], [1.483, 3.366, 7.859], [0.487, 9.558, 11.965], [5.94, 1.999, 16.011], [9.163, 4.779, 12.126], [5.353, 3.713, 11.113], [8.346, 4.826, 5.388], [8.638, 3.85, 19.921], [3.532, 5.44, 22.802], [0.031, 0.189, 22.798], [9.608, 9.164, 19.448], [7.031, 7.967, 22.611], [5.273, 1.446, 20.931], [0.132, 2.353, 18.904], [5.429, 0.352, 18.962], [0.642, 4.115, 17.074], [1.831, 6.672, 20.994], [2.136, 5.956, 16.055], [0.032, 3.966, 24.187], [3.848, 2.009, 18.546], [8.78, 2.672, 24.559], [8.848, 1.378, 20.975], [1.782, 1.303, 23.081], [1.698, 1.677, 20.947], [5.281, 7.925, 24.567], [3.532, 3.965, 24.184], [6.779, 6.88, 18.747], [5.284, 1.302, 23.081], [0.845, 7.573, 18.236], [8.41, 5.617, 17.098], [3.765, 9.775, 19.574], [3.53, 2.714, 22.598], [10.12, 9.124, 17.344], [3.753, 4.982, 17.723], [1.786, 5.112, 24.618], [3.532, 0.187, 22.795], [8.782, 6.558, 23.098], [1.781, 2.672, 24.552], [0.302, 1.747, 15.378], [4.689, 3.168, 16.958], [8.782, 10.369, 24.615], [0.033, 5.442, 22.806], [9.34, 4.112, 17.993], [0.031, 9.222, 24.194], [3.234, 8.146, 20.573], [0.06, 5.3, 19.364], [5.282, 2.671, 24.553], [0.024, 2.717, 22.6], [4.219, 6.294, 16.024], [5.282, 5.111, 24.617], [0.114, 7.53, 20.228], [0.023, 7.969, 22.612], [8.779, 7.926, 24.573], [1.432, 9.141, 20.616], [7.03, 2.715, 22.599], [6.685, 9.644, 19.879], [8.781, 1.305, 23.084], [7.265, 2.507, 20.45], [5.284, 6.554, 23.095], [7.033, 3.964, 24.186], [6.261, 6.719, 16.185], [6.775, 1.799, 18.728], [2.927, 9.287, 13.846], [7.087, 7.913, 20.509], [3.532, 9.22, 24.19], [7.034, 5.44, 22.803], [1.783, 10.367, 24.612], [0.352, 3.459, 20.518], [5.281, 10.367, 24.613], [1.779, 7.926, 24.565], [8.784, 5.113, 24.619], [3.593, 2.715, 20.458], [5.137, 5.574, 19.117], [7.032, 9.22, 24.193], [5.283, 6.974, 20.898], [1.782, 6.555, 23.095], [7.033, 0.187, 22.798], [3.53, 7.965, 22.61], [8.787, 6.916, 20.962], [2.812, 2.99, 16.162], [7.152, 4.692, 15.398], [1.542, 1.821, 17.219], [2.202, 4.092, 19.988], [8.372, 8.232, 17.056], [2.66, 0.34, 16.022], [2.989, 9.304, 17.695], [1.773, 5.66, 18.194], [1.857, 7.411, 14.521], [1.431, 10.498, 14.519], [3.747, 8.273, 12.158], [5.003, 4.536, 15.236], [5.15, 4.06, 20.375], [4.38, 9.995, 15.224], [4.9, 10.043, 17.226], [1.477, 4.214, 15.216], [9.749, 7.264, 12.369], [6.799, 10.484, 7.995], [0.29, 0.255, 20.009], [7.135, 3.76, 12.025], [1.232, 10.428, 18.157], [8.163, 1.037, 14.754], [3.719, 6.536, 14.071], [4.368, 4.929, 13.064], [6.131, 4.405, 17.767], [3.543, 8.188, 16.094], [9.341, 0.453, 17.027], [0.535, 5.649, 14.026], [8.471, 5.741, 14.4], [5.628, 0.454, 14.011]]}, "structure_after_r2SCAN": {"cell_angstrom": [10.5, 10.5, 30.0], "elements": "O Si Si Si O O O Si O O O Si Si O Si O Si Si Si O Si O O Si O O O Si Si O O O O O Si O O Si O O Si O O O O Si O O Si O O O O Si O Si O O O Si Si O O Si O O O O O O O O O O O O O O O Hf O O O Hf O O O Hf O O Hf O Hf O O O O Hf O O O Hf O O Hf O O Hf Hf Hf O O O Hf O Hf O O O O O Hf Hf Hf Hf O O O Hf Hf O O Hf O O O Hf Hf Hf O Hf O O O O Sc Sc O O O Sc Sc Sc Sc Sc O O Sc O Sc O O Sc Sc O O O Sc O O O O O O", "tags": "001111000001101110010001101001100011101001111100110101001111100011011110122121111112121212212111211222211221211221212212121221111222122211212221111111111111111111111111111111", "positions_angstrom": [[3.377, 3.662, 6.058], [4.443, 4.417, 7.042], [7.378, 6.903, 9.002], [7.805, 6.919, 17.014], [0.863, 8.855, 15.344], [1.925, 7.32, 12.266], [4.053, 10.207, 8.507], [3.452, 9.07, 7.504], [10.32, 10.194, 5.872], [0.429, 7.787, 7.155], [9.6, 4.135, 7.37], [6.889, 1.565, 14.433], [5.493, 0.267, 8.997], [0.727, 4.237, 5.414], [9.477, 1.536, 15.709], [5.858, 8.198, 12.32], [0.594, 7.916, 11.582], [1.226, 7.245, 8.504], [0.24, 4.218, 8.488], [8.954, 3.011, 16.21], [5.361, 7.169, 6.986], [0.87, 9.965, 8.327], [9.397, 2.346, 5.381], [7.671, 9.805, 9.16], [0.882, 1.004, 10.241], [4.699, 8.564, 6.6], [0.67, 3.073, 12.225], [9.644, 3.925, 5.783], [10.428, 0.563, 9.002], [2.97, 9.661, 10.842], [9.02, 0.056, 9.61], [4.219, 6.012, 6.919], [7.773, 5.666, 8.014], [6.551, 6.678, 5.994], [2.233, 2.697, 12.114], [7.076, 3.034, 13.71], [10.288, 3.72, 9.89], [0.819, 9.331, 6.827], [8.568, 2.476, 11.323], [2.749, 7.837, 8.342], [1.814, 3.294, 6.261], [8.22, 8.287, 8.882], [2.92, 3.598, 13.252], [6.351, 9.94, 10.16], [2.168, 1.082, 12.481], [6.101, 6.75, 11.706], [6.019, 4.172, 6.65], [0.948, 5.666, 8.6], [1.714, 0.015, 11.262], [5.156, 1.772, 9.429], [9.992, 1.498, 7.748], [3.962, 7.1, 18.625], [1.41, 1.772, 5.851], [4.393, 3.11, 9.92], [2.364, 9.515, 6.376], [7.235, 5.285, 6.504], [4.554, 6.342, 11.279], [2.947, 2.868, 10.67], [0.614, 7.753, 9.961], [9.852, 3.396, 11.385], [9.684, 5.874, 13.258], [4.112, 3.984, 8.567], [5.928, 7.349, 8.514], [10.37, 1.303, 6.167], [7.245, 6.445, 10.54], [6.446, 5.524, 12.74], [1.483, 3.366, 7.859], [0.589, 9.54, 11.978], [6.285, 2.067, 15.862], [9.252, 4.753, 12.09], [5.323, 3.705, 11.11], [8.346, 4.826, 5.388], [9.008, 3.794, 19.756], [3.985, 5.413, 22.577], [0.484, 0.162, 22.574], [9.949, 9.103, 19.296], [7.483, 7.94, 22.386], [5.715, 1.429, 20.695], [0.496, 2.303, 18.717], [5.832, 0.315, 18.66], [0.93, 4.085, 16.919], [2.277, 6.64, 20.768], [2.409, 5.893, 15.877], [0.485, 3.939, 23.962], [4.3, 1.958, 18.338], [9.233, 2.645, 24.334], [9.318, 1.299, 20.759], [2.234, 1.275, 22.856], [2.134, 1.634, 20.732], [5.733, 7.897, 24.342], [3.985, 3.937, 23.959], [7.185, 6.838, 18.554], [5.736, 1.274, 22.856], [1.174, 7.517, 18.033], [8.762, 5.608, 16.945], [4.167, 9.762, 19.327], [3.983, 2.686, 22.373], [10.417, 9.08, 17.198], [4.096, 4.963, 17.5], [2.238, 5.085, 24.393], [3.984, 0.159, 22.57], [9.234, 6.531, 22.874], [2.233, 2.645, 24.327], [0.561, 1.739, 15.179], [4.887, 3.152, 16.717], [9.234, 10.342, 24.39], [0.485, 5.415, 22.581], [9.643, 4.094, 17.835], [0.483, 9.194, 23.969], [3.681, 8.124, 20.343], [0.436, 5.249, 19.209], [5.734, 2.644, 24.328], [0.477, 2.69, 22.375], [4.483, 6.282, 15.792], [5.735, 5.084, 24.392], [0.534, 7.477, 20.036], [0.475, 7.942, 22.387], [9.232, 7.898, 24.348], [1.854, 9.098, 20.377], [7.483, 2.688, 22.374], [7.026, 9.592, 19.652], [9.234, 1.278, 22.859], [7.698, 2.375, 20.23], [5.736, 6.526, 22.87], [7.486, 3.937, 23.962], [6.502, 6.683, 16.076], [7.276, 1.689, 18.5], [3.115, 9.246, 13.672], [7.525, 7.888, 20.283], [3.984, 9.193, 23.965], [7.486, 5.413, 22.578], [2.235, 10.34, 24.387], [0.763, 3.417, 20.305], [5.733, 10.34, 24.388], [2.232, 7.898, 24.34], [9.236, 5.086, 24.394], [4.015, 2.676, 20.232], [5.526, 5.562, 18.862], [7.484, 9.192, 23.968], [5.716, 6.946, 20.676], [2.234, 6.528, 22.87], [7.485, 0.16, 22.574], [3.982, 7.938, 22.385], [9.216, 6.862, 20.763], [3.027, 2.93, 15.988], [7.348, 4.519, 15.383], [1.748, 1.762, 17.012], [2.603, 4.031, 19.722], [8.664, 8.229, 16.814], [2.936, 0.293, 15.831], [3.313, 9.318, 17.484], [2.114, 5.596, 18.0], [2.031, 7.359, 14.408], [1.651, 10.448, 14.371], [3.83, 8.229, 11.992], [5.192, 4.5, 15.006], [5.514, 4.057, 20.115], [4.632, 9.908, 14.964], [5.237, 10.024, 16.937], [1.676, 4.176, 15.044], [9.823, 7.252, 12.364], [6.795, 10.573, 7.961], [0.676, 0.209, 19.851], [7.202, 3.78, 11.904], [1.542, 10.383, 17.974], [8.429, 1.005, 14.598], [3.881, 6.532, 13.864], [4.485, 4.911, 12.874], [6.472, 4.347, 17.468], [3.78, 8.155, 15.9], [9.687, 0.431, 16.854], [0.632, 5.617, 13.963], [8.54, 5.711, 14.344], [5.872, 0.49, 13.853]]}, "run_times": ["melt and quench of 2 cells with the learned potential PET-MAD, 64 runs (174 atoms): 2,165 to 7,647 s each on 4 vCPUs (AMD EPYC, Intel Xeon).", "r²SCAN relaxation, 128 runs (174 atoms): 92 to 1,336 s each on 16 vCPUs (AMD EPYC, Intel Xeon).", "HSE06 single point, 4 runs (174 atoms): 486 to 856 s each on 16 vCPUs (AMD EPYC, Intel Xeon)."]}